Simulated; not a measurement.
{"material": "amorphous Ta₇₀Nb₁₈Bi₁₂ oxide", "family": "optical oxide films and glasses", "design": {"base": "Ta", "second": "Nb", "second_percent": 18, "third": "Bi", "third_percent": 12, "fourth": null, "fourth_percent": 0}, "nominal_atomic_percent": {"Bi": 3.55, "Nb": 5.33, "O": 70.41, "Ta": 20.71}, "method": "One cell of this glass, which learned potentials quenched from the melt and DFT then relaxed. One cell's values scatter about the glass's. Springs kept the hot anions from pairing. So fast a quench leaves more disorder than a real glass has, and the composition may really crystallise or unmix. VASP then calculated the cells in r²SCAN+rVV10 at one k-point, without spin. A cell counts as relaxed if no force is over 0.15 eV/Å. A learned potential proposes how the ions follow a strain or a field, and directions in which it slides are pinned. That can leave one cell's modulus a fifth too high. The moduli are Voigt's averages, an upper bound. Neighbours are counted within 1.32 times the cation's usual distance to its three nearest anions, and their means are over the cations. The mean bond length averages each kind of bond's median. The formation energy is from the elements' crystals and molecules, whose runs had their own cutoff and k-meshes, with no correction. The electrons' responses are plain r²SCAN's. The spectrum is of independent electrons on a finer mesh, with the empty bands raised by HSE06's shift. Tauc's line is fitted where α is 30,000 to 200,000 per cm, and no gap is given where it ends well below the cells' lowest transitions. The index is at 633 nm, from ε∞ in a finite field, with that spectrum's dispersion.", "check_against_measurements": {"summary": "Against measurements on dense films and bulk glasses of oxides and oxynitrides, this method's mean error, and its root-mean-square error in a change, were: density 1% low and 5% (45 cases); Young's modulus 18% low and 21% (29 cases); index 1% high and 3% (34 cases); dielectric constant κ 3% low and 37% (76 cases); Tauc gap 13% low and 23% (31 cases, and 1 with no value). Over amorphous materials of all sorts, they were 1% high and 2% for 50 bond lengths, and 1% high and 13% for 53 coordination numbers. No formation energy or thermal conductivity was compared.", "properties": {"density": {"bar": "met", "least_change_taken_as_resolved": "12%"}, "Young's modulus": {"bar": "missed, with an error in a change of 21% (23% among films), against a bar of 11% and 64% for predicting no change", "least_change_taken_as_resolved": "26%"}, "refractive index": {"bar": "missed, with an error in a change of 4.1% among films, against a bar of 3.5% and 19% for predicting no change", "least_change_taken_as_resolved": "7%"}, "dielectric constant κ": {"bar": "missed, with an error in a change of 37% (45% among films), against a bar of 15% and 90% for predicting no change", "least_change_taken_as_resolved": "57%"}, "Tauc gap": {"bar": "missed, with an error in a change of 23%, against a bar of 9% and 39% for predicting no change", "least_change_taken_as_resolved": "26%"}, "mean bond length": {"bar": "missed, with an error in a change of 2.7% among films, against a bar of 2% and 22% for predicting no change", "least_change_taken_as_resolved": "4%"}, "mean coordination number": {"bar": "missed, with an error in a change of 13% (15% among films), against a bar of 10% and 69% for predicting no change", "least_change_taken_as_resolved": "17%"}}}, "atoms_in_the_cell": {"Bi": 4, "Nb": 5, "O": 71, "Ta": 21}, "density_g_per_cm3": 6.799, "youngs_modulus_gpa": 70.943, "mean_coordination": 5.467, "mean_bond_length_angstrom": 1.998, "formation_energy_ev_per_atom": -2.84, "bulk_modulus_gpa": 44.847, "shear_modulus_gpa": 28.691, "failures": [], "structure_from_the_learned_potential": {"cubic_cell_side_angstrom": 11.6, "positions_angstrom": {"Bi": [[7.508, 11.568, 1.361], [0.899, 5.791, 4.684], [0.73, 0.582, 9.405], [8.905, 6.479, 10.061]], "Nb": [[9.915, 3.033, 11.378], [1.297, 3.558, 7.183], [7.543, 4.288, 4.087], [10.293, 9.18, 2.061], [0.229, 8.795, 10.136]], "O": [[9.043, 6.218, 7.852], [9.804, 0.891, 1.961], [7.498, 9.319, 4.665], [2.942, 4.548, 3.149], [4.133, 5.145, 5.467], [2.097, 10.987, 4.069], [4.658, 6.159, 1.755], [5.85, 7.651, 6.68], [9.031, 3.293, 6.991], [3.759, 9.047, 5.66], [3.062, 7.644, 7.702], [8.599, 9.845, 2.046], [3.458, 11.255, 0.671], [10.921, 9.122, 0.357], [4.929, 5.271, 8.07], [1.285, 4.362, 0.176], [3.213, 2.829, 0.912], [10.084, 10.289, 5.35], [5.693, 7.143, 4.18], [8.101, 2.569, 11.503], [5.799, 4.37, 3.534], [4.73, 9.624, 3.537], [6.705, 10.738, 9.397], [11.466, 4.905, 7.195], [1.673, 7.999, 11.078], [8.038, 0.718, 5.942], [11.427, 10.195, 3.076], [6.74, 7.592, 0.353], [0.457, 5.206, 2.637], [11.179, 1.071, 4.535], [4.347, 8.397, 11.411], [6.388, 3.175, 6.142], [6.184, 10.247, 0.355], [5.909, 1.103, 7.681], [11.005, 1.73, 10.692], [5.89, 7.011, 9.749], [4.477, 3.082, 10.18], [5.032, 9.1, 8.939], [7.039, 3.124, 8.966], [0.946, 10.936, 6.64], [6.343, 4.787, 11.445], [10.377, 7.484, 2.936], [0.73, 2.383, 2.54], [8.612, 9.86, 7.657], [8.324, 5.311, 2.729], [8.801, 2.815, 3.858], [10.645, 10.416, 9.585], [3.376, 10.68, 7.571], [2.315, 9.071, 1.981], [9.868, 4.352, 10.184], [6.073, 10.296, 6.496], [10.739, 7.39, 9.749], [4.276, 0.217, 9.725], [8.647, 0.87, 8.577], [1.319, 8.882, 5.225], [1.557, 10.44, 10.71], [10.394, 5.364, 4.775], [1.316, 3.819, 5.314], [5.719, 1.561, 0.138], [3.001, 7.216, 3.781], [3.282, 2.977, 7.072], [3.688, 5.573, 10.806], [0.997, 8.952, 8.394], [10.222, 3.633, 1.638], [1.923, 4.35, 8.905], [2.225, 1.909, 10.4], [8.182, 8.879, 10.145], [8.621, 11.452, 11.223], [7.925, 5.323, 5.526], [0.445, 2.075, 7.624], [9.937, 6.206, 0.581]], "Ta": [[10.146, 5.705, 2.266], [4.83, 7.246, 8.12], [2.864, 9.262, 3.849], [5.204, 11.012, 8.131], [2.778, 9.407, 0.227], [10.43, 2.092, 3.077], [9.636, 5.036, 6.608], [6.374, 3.078, 10.691], [1.84, 3.71, 1.898], [6.296, 9.038, 10.575], [5.69, 8.837, 5.052], [5.304, 6.424, 0.037], [8.764, 10.737, 9.518], [7.648, 1.98, 7.396], [2.174, 9.344, 6.967], [2.712, 3.995, 10.52], [4.355, 5.888, 3.609], [8.331, 10.457, 5.967], [4.777, 3.999, 6.723], [0.286, 10.947, 4.882], [3.867, 1.152, 11.25]]}}, "structure_relaxed_by_dft": {"cubic_cell_side_angstrom": 11.505, "positions_angstrom": {"Bi": [[7.437, 0.044, 1.358], [0.895, 5.789, 4.667], [0.762, 0.551, 9.225], [8.774, 6.408, 10.021]], "Nb": [[9.895, 3.009, 11.27], [1.257, 3.524, 7.076], [7.415, 4.213, 4.122], [10.201, 9.153, 2.07], [0.224, 8.683, 10.083]], "O": [[8.948, 6.22, 7.792], [9.708, 0.87, 1.979], [7.485, 9.157, 4.629], [2.882, 4.485, 3.151], [4.074, 5.045, 5.474], [2.13, 10.925, 4.088], [4.571, 6.112, 1.754], [5.844, 7.547, 6.641], [8.979, 3.299, 6.908], [3.747, 8.951, 5.627], [3.055, 7.532, 7.628], [8.503, 9.803, 2.084], [3.405, 11.196, 0.724], [10.825, 9.083, 0.357], [4.913, 5.155, 8.033], [1.225, 4.328, 0.119], [3.18, 2.842, 0.889], [10.028, 10.186, 5.306], [5.664, 7.026, 4.148], [8.079, 2.528, 11.391], [5.692, 4.272, 3.483], [4.715, 9.521, 3.492], [6.67, 10.674, 9.311], [11.396, 4.957, 7.047], [1.673, 7.897, 11.031], [7.987, 0.697, 5.857], [11.361, 10.186, 3.047], [6.71, 7.552, 0.387], [0.455, 5.197, 2.59], [11.084, 1.117, 4.565], [4.334, 8.322, 11.307], [6.38, 3.15, 5.982], [6.105, 10.206, 0.36], [5.836, 1.152, 7.573], [10.945, 1.687, 10.576], [5.918, 6.953, 9.68], [4.462, 3.075, 10.082], [5.0, 9.021, 8.85], [6.998, 3.122, 8.852], [0.938, 10.853, 6.639], [6.331, 4.757, 11.375], [10.297, 7.467, 2.955], [0.718, 2.324, 2.492], [8.569, 9.733, 7.608], [8.194, 5.248, 2.758], [8.673, 2.767, 3.858], [10.611, 10.341, 9.472], [3.339, 10.602, 7.526], [2.252, 8.995, 1.974], [9.825, 4.325, 10.073], [6.056, 10.213, 6.436], [10.646, 7.285, 9.703], [4.262, 0.22, 9.67], [8.608, 0.869, 8.486], [1.29, 8.8, 5.18], [1.58, 10.347, 10.588], [10.264, 5.315, 4.648], [1.269, 3.748, 5.21], [5.689, 1.564, 0.168], [2.948, 7.132, 3.793], [3.217, 2.872, 7.014], [3.685, 5.565, 10.672], [0.996, 8.803, 8.331], [10.121, 3.619, 1.649], [1.909, 4.369, 8.768], [2.224, 1.923, 10.257], [8.141, 8.805, 10.08], [8.589, 11.358, 11.143], [7.811, 5.348, 5.497], [0.329, 2.088, 7.537], [9.756, 6.186, 0.619]], "Ta": [[10.008, 5.673, 2.311], [4.816, 7.133, 8.077], [2.848, 9.183, 3.81], [5.158, 10.95, 8.068], [2.766, 9.341, 0.225], [10.326, 2.098, 3.082], [9.527, 5.062, 6.523], [6.355, 3.059, 10.596], [1.766, 3.707, 1.874], [6.251, 8.987, 10.497], [5.667, 8.724, 5.015], [5.277, 6.379, 0.064], [8.732, 10.647, 9.436], [7.616, 1.969, 7.296], [2.161, 9.234, 6.918], [2.68, 3.991, 10.389], [4.309, 5.781, 3.606], [8.266, 10.333, 5.92], [4.742, 3.87, 6.699], [0.3, 10.9, 4.862], [3.824, 1.181, 11.194]]}}, "run_times": ["melt and quench on the learned potential PET-MAD-S 1.6 (with VASP's single points, to correct its pressure), 6 runs (101 to 102 atoms): 7,052 to 9,235 s each on 4 vCPUs (AMD EPYC).", "r²SCAN+rVV10 relaxation in VASP, 6 runs (101 to 102 atoms): 521 to 1,737 s each on 16 vCPUs (AMD EPYC, Intel Xeon).", "r²SCAN response to a field in VASP, 4 runs (101 to 102 atoms): 2,071 to 2,838 s each on 16 vCPUs (AMD EPYC, Intel Xeon).", "r²SCAN response to a field in VASP (again, by damped steps, as the Born charges had missed their sum rule), 4 runs (101 to 102 atoms): 2,809 to 7,561 s each on 16 vCPUs (AMD EPYC, Intel Xeon).", "r²SCAN+rVV10 force constants in VASP, 4 runs (101 to 102 atoms): 496 to 1,234 s each on 16 vCPUs (AMD EPYC, Intel Xeon).", "r²SCAN+rVV10 elastic constants in VASP, 6 runs (101 to 102 atoms): 986 to 1,469 s each on 16 vCPUs (AMD EPYC, Intel Xeon).", "HSE06 levels in VASP, 4 runs (101 to 102 atoms): 363 to 550 s each on 16 vCPUs (AMD EPYC).", "r²SCAN optical spectrum in VASP, 4 runs (101 to 102 atoms): 606 to 1,057 s each on 16 vCPUs (AMD EPYC, Intel Xeon)."]}